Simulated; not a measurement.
{"formula": "Sr2GaSbO6", "space_group": "I4/m", "property": "electronic permittivity and Born charges", "method": {"name": "HSE06 perturbation theory, with the ions held, on the structure from r²SCAN", "program": "dft", "known_error": "In our tests of HSE06 on 19 crystals without moments, the electronic permittivity was typically 2% from the measured one, and at worst 35% too low."}, "notes": ["The indices and the reflectance, at normal incidence, hold well below the gap and above the vibrations, and the polarisability is by Clausius and Mossotti's relation. A single permittivity is a mean over directions, and the single index and the reflectance follow from the mean electronic permittivity. The principal indices are listed lowest first, and the birefringence is their spread.", "Tensors have x along a and y in the plane of a and b, and a Born tensor is that of the atom at its site's listed position, with a row for each direction of the field. An element's sites are numbered in the structure's order.", "The structure's stability wasn't tested in HSE06.", "The values leave out spin–orbit coupling.", "The remaining notes are on the crystal's structure and ground state.", "The gap in r²SCAN is typically 20 to 30% too narrow, by our tests."], "values": {"electronic_permittivity": 3.79, "refractive_index": 1.95, "principal_refractive_indices": [1.945, 1.945, 1.953], "birefringence": 0.008, "reflectance_below_the_gap": 0.103, "electronic_polarisability_Å3_per_formula_unit": 14.0, "electronic_permittivity_tensor": [[3.78, 0, 0], [0, 3.78, 0], [0, 0, 3.82]], "born_charges_e": [{"site": "Sr", "mean": 2.54, "tensor": [[2.5, -0.02, 0], [0.02, 2.5, 0], [0, 0, 2.62]]}, {"site": "Ga", "mean": 3.81, "tensor": [[3.79, 0.21, 0], [-0.21, 3.79, 0], [0, 0, 3.86]]}, {"site": "Sb", "mean": 4.71, "tensor": [[4.71, -0.2, 0], [0.2, 4.71, 0], [0, 0, 4.73]]}, {"site": "O1", "mean": -2.28, "tensor": [[-1.79, -0.01, 0], [0.01, -1.79, 0], [0, 0, -3.25]]}, {"site": "O2", "mean": -2.26, "tensor": [[-2.51, -0.68, 0], [-0.7, -2.45, 0], [0, 0, -1.84]]}]}, "structure": {"cell": {"a": 5.535, "c": 7.961}, "sites": [["Sr", "4d", 0, 0.5, 0.25], ["Ga", "2a", 0, 0, 0], ["Sb", "2b", 0, 0, 0.5], ["O", "4e", 0, 0, 0.2513], ["O", "8h", 0.2151, 0.2847, 0]], "relaxed_in": "r²SCAN", "starting_structure": "a calculated one from the Materials Project"}, "ground_state": {"method": "r²SCAN", "program": "dft", "energy_above_hull_meV_per_atom": 0, "magnetic_order": "none"}, "run_times": {"this_property": ["HSE06 single point (10 atoms, 4×4×4 k-mesh): 13 s on 16 vCPUs (AMD EPYC).", "HSE06 DFPT permittivity and Born charges with their ground state (10 atoms, 4×4×4 k-mesh): 3.3 min on 16 vCPUs (AMD EPYC).", "Together these used 56 vCPU-minutes."]}}